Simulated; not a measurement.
{"step": "C6H6* → cyclo[CCHCHCHCHCH]* + H*", "abbreviations": {"C6H6": "benzene, C6H6"}, "face": "Ru(10-11)", "about": "Part of a network of reactions for the thermal atomic layer deposition of Ru on itself. The slab was cut from the crystal at rev-vdW-DF2's lattice (a = 2.711, c = 4.276 Å), and is 6.5 Å thick, with its lowest 50% of atoms held. In rev-vdW-DF2 its surface energy is 10% above that of the lowest face that was tried, (0001). In rev-vdW-DF2's tests of this slab with Cl, CO and an adatom, a finer k-mesh than the energies' moved an energy of adsorption by up to 0.02 eV (1.0%), a wider cell (where the site was the same) by 0.008 eV (0.4%), and more held layers by 0.09 eV (4.8%), where the percentages are of those energies' mean size.", "method": "Plane-wave PAW DFT in our DFT code. rev-vdW-DF2 made the structures and vibrations, from starts that learned potentials proposed, and r²SCAN+rVV10, optB88-vdW and RPBE are single points on those structures. optB88-vdW is close kin to rev-vdW-DF2, so their agreement shows little, and RPBE has no dispersion, so it binds large fragments too weakly. A star marks what is adsorbed. Each fragment is alone in its cell on a clean face, where a film that grows is crowded and rough. Energies are electronic, with no zero-point energy unless they say so. The slab is Ru56, with its lowest 28 atoms held, in a cell of 0.93 nm² by 22.5 Å, with a dipole correction. Its k-mesh is 2×2 shifted for structures and 3×3 for energies, which are extrapolated from a Gaussian smearing of 0.2 eV. Each energy had a search for lower electronic states. rev-vdW-DF2's also tested for a magnet, and the other methods have spin only where it found one. Wavenumbers are with the slab held still, so by the reduced mass the stretch of a bond to one of its atoms is too low, by up to about half where that atom is much the lighter. Reactants and products are each at their lowest found, and apart, from runs that aren't among those timed here. Free molecules and solids were relaxed in rev-vdW-DF2 too, in cells and meshes of their own, and each method has one cutoff for them and the slab. Atoms count as bonded within 1.22 times the sum of their covalent radii plus 0.1 Å, and hollows of different stacking aren't told apart.", "search": "The learned potential PET-MAD began 18 scans and 40 guesses with the bonds half made, and refined the lowest, which it also tried at 24 other places. Another learned potential climbed from 32 copies of the lowest tops. DFT tried 2 of the lowest paths, and a lower one may exist. Moves between sites and conformers are taken to be faster than the step. One calculator jumped between all these structures, which is the likely cause of any warning on its trajectory's energy.", "known_errors": ["Against 15 barriers of small molecules on Ru, Rh, Ir and NiAl, derived from measurements (three are those of functionals that match molecular beams, one of them RPBE), the mean absolute error was 0.41 eV (46% of the mean size) in rev-vdW-DF2, 0.50 (55%) in r²SCAN+rVV10, 0.35 (39%) in optB88-vdW and 0.16 (18%) in RPBE. On average rev-vdW-DF2 put the 7 from the gas 0.56 eV (77%) too low, the 5 splittings on the surface 0.29 eV (31%) too low and the 3 recombinations 0.28 eV (22%) too high. In rev-vdW-DF2, 29 differences between them of over 0.2 eV (0.87 on average) were 58% off, and 86% had the right sign. So rev-vdW-DF2 missed our pass mark (0.2 eV and 25%, with differences under 50% off and 85% right in sign). RPBE met it. Trends between faces are barely tested. No measured case had a halogen, a precursor or a large ligand, or was on Mo or a silicide.", "A random 162 steps were searched again on PET-MAD alone, about three times as hard and from another seed. In rev-vdW-DF2 its top was over 0.1 eV lower (about 14% of a typical barrier) in 24, and that much higher in 11. Only 10 of the lower ones were converged saddles that lead to the products, and those were at most 0.5 eV lower.", "As a test of the program alone, VASP made r²SCAN+rVV10 single points on the same structures for 1099 steps of smaller fragments without spin. Its barriers differed from our DFT code's by a mean 0.004 eV (0.6% of their mean size), and by at most 0.03."], "outcome": "The top is a saddle that was converged on DFT's forces, with a negative curvature along its mode. DFT relaxations from its two sides gave the structures before and after it. Those could stop at 0.05 eV/Å, so either may be a shelf and no true minimum.", "top_above_the_reactants_eV": {"rev-vdW-DF2": 0.57, "r²SCAN+rVV10": 0.6, "optB88-vdW": 0.61, "RPBE": 0.61, "range": "0.04 eV, 7% of their mean size (0.04 eV without RPBE)"}, "top_above_the_free_molecule_eV": {"rev-vdW-DF2": -2.1, "r²SCAN+rVV10": -2.48, "optB88-vdW": -1.78, "RPBE": -0.22, "range": "2.26 eV, 137% of their mean size (0.70 eV without RPBE)", "signs": "agree"}, "reaction_energy_eV": {"rev-vdW-DF2": -0.06, "r²SCAN+rVV10": -0.11, "optB88-vdW": -0.01, "RPBE": -0.03, "range": "0.10 eV, of values near zero (0.10 eV without RPBE)", "signs": "too near zero to tell"}, "rates": {"about": "By transition-state theory, at kT/h over the highest in free energy of the top and the two sides, with no tunnelling, diffusion or count of equivalent paths. Where two fragments meet, a constant is per site, and is to be multiplied by both coverages. The adsorbate's atoms vibrate harmonically on a rigid slab, with imaginary modes and those under 50 cm⁻¹ raised to that, which understates the entropy of what is loosely bound.", "°C": [200, 300, 400], "forward": {"rev-vdW-DF2_zero_point_change_to_the_top_eV": -0.15, "rev-vdW-DF2_prefactor_over_the_top_at_300_°C_per_s": "7.7e+12", "log10_rate_constant_per_s": {"rev-vdW-DF2": [8.3, 9.2, 9.8], "r²SCAN+rVV10": [8.0, 8.9, 9.6], "optB88-vdW": [7.9, 8.8, 9.5], "RPBE": [8.0, 8.9, 9.5], "range": [0.4, 0.4, 0.3], "range_without_RPBE": [0.4, 0.4, 0.3]}}, "backward": {"rev-vdW-DF2_zero_point_change_to_the_top_eV": -0.02, "rev-vdW-DF2_prefactor_over_the_top_at_300_°C_per_s": "1.1e+13", "log10_rate_constant_per_s": {"rev-vdW-DF2": [6.4, 7.6, 8.5], "r²SCAN+rVV10": [5.7, 7.0, 8.0], "optB88-vdW": [6.5, 7.7, 8.6], "RPBE": [6.4, 7.6, 8.5], "range": [0.8, 0.7, 0.6], "range_without_RPBE": [0.8, 0.7, 0.6]}}, "from_the_gas": {"about": "Of an ideal gas that is trapped at every collision, and then either leaves or takes this step, on 15 sites a nm².", "collisions_per_site_and_s_at_10_Pa": [9100.0, 8300.0, 7700.0], "log10_chance_per_collision": {"rev-vdW-DF2": [0.0, 0.0, 0.0], "r²SCAN+rVV10": [0.0, 0.0, 0.0], "optB88-vdW": [0.0, 0.0, 0.0], "RPBE": [-0.4, -0.9, -1.3], "range": [0.4, 0.9, 1.3], "range_without_RPBE": [0.0, 0.0, 0.0]}}}, "in_rev-vdW-DF2": {"apart": {"C6H6*": "C to 1 Ru (×4); C to 2 Ru (×2)", "cyclo[CCHCHCHCHCH]*": "C to 2 Ru (×2); C to 1 Ru (×4)", "H*": "H to 3 Ru"}, "along_the_path": {"before": {"eV_against_the_top_on_the_structures_mesh": -0.57, "parting_C9–H10_Å": 1.12, "bonded": "C to 1 Ru (×4); C to 2 Ru (×2)"}, "top": {"eV_against_the_top_on_the_structures_mesh": 0.0, "parting_C9–H10_Å": 1.63, "bonded": "C to 1 Ru (×4); C to 2 Ru (×2); H to 1 Ru"}, "after": {"eV_against_the_top_on_the_structures_mesh": -0.61, "parting_C9–H10_Å": 3.29, "bonded": "C to 1 Ru (×4); C to 2 Ru (×2); H to 3 Ru"}}, "at_the_top": {"bonds_to_the_slab_Å": {"C1–Ru(s)": [2.39], "C3–Ru(s)": [2.26], "C5–Ru(s)": [2.17], "C7–Ru(s)": [2.23, 2.38], "C9–Ru(s)": [2.08, 2.18], "H10–Ru(s)": [1.69], "C11–Ru(s)": [2.16]}, "own_bonds_Å": {"C1–C3": 1.42, "C3–C5": 1.47, "C5–C7": 1.45, "C7–C9": 1.47, "C1–C11": 1.46, "C9–C11": 1.45}, "bader_charge_e": -0.64, "bader_charges_e": {"C1": -0.11, "C3": -0.11, "C5": -0.11, "C7": -0.17, "C9": -0.21, "C11": -0.11}, "work_function_eV": {"clean": 5.2, "with_it": 4.33}, "d_band_centre_of_the_bonded_atoms_when_clean_eV": -1.38, "largest_move_of_a_slab_atom_Å": 0.16, "wavenumbers_cm-1": "882i 102 184 210 279 346 378 435 474 482 547 566 614 742 776 797 834 852 880 914 945 966 1068 1111 1163 1278 1300 1320 1360 1409 1739 2682 3040 3045 3055 3067", "structure_Å": "C1 0.00 0.00 2.15; H2 0.76 0.60 2.65; C3 0.12 -1.42 2.16; H4 0.95 -1.87 2.71; C5 -1.07 -2.25 1.92; H6 -1.08 -3.25 2.37; C7 -2.34 -1.63 1.61; H8 -3.25 -2.14 2.01; C9 -2.41 -0.17 1.44; H10 -3.89 0.42 1.83; C11 -1.28 0.64 1.85; H12 -1.44 1.67 2.19; Ru(s) 0.98 -0.87 0.15; Ru(s) -1.27 -2.27 -0.24; Ru(s) -3.99 -2.27 0.01; Ru(s) -1.29 0.52 -0.30; Ru(s) -3.91 0.49 0.15"}}, "notes": ["No barrier was sought between the gas and its adsorbed state."], "run_times": ["a search for a fragment's poses with the learned potential PET-MAD (68 atoms): 323 s on 16 vCPUs (AMD EPYC).", "a search for a step's saddles with the learned potential PET-MAD (68 atoms): 1,060 s on 16 vCPUs (Intel Xeon).", "rev-vdW-DF2 search for a saddle and its ends in our DFT code, with the learned potential PET-MAD choosing the steps (68 atoms): 466 s on 16 vCPUs (AMD EPYC).", "rev-vdW-DF2 relaxation of a slab in our DFT code (56 atoms): 27 s on 16 vCPUs (AMD EPYC).", "rev-vdW-DF2 single point on a slab in our DFT code, with a search for lower electronic states, 3 runs (56 to 68 atoms): 19 to 218 s each on 16 vCPUs (AMD EPYC).", "r²SCAN+rVV10 single point on a slab in our DFT code, with a search for lower electronic states, 2 runs (56 to 68 atoms): 134 to 380 s each on 16 vCPUs (AMD EPYC, Intel Xeon).", "optB88-vdW single point on a slab in our DFT code, with a search for lower electronic states, 2 runs (56 to 68 atoms): 45 to 54 s each on 16 vCPUs (AMD EPYC).", "RPBE single point on a slab in our DFT code, with a search for lower electronic states, 2 runs (56 to 68 atoms): 43 to 65 s each on 16 vCPUs (Intel Xeon).", "searches for saddles and their ends with a learned potential, and not DFT (68 atoms): 21 s on one shared H100.", "rev-vdW-DF2 force constants of an adsorbate by finite differences in our DFT code, 2 runs (68 atoms): 345 to 448 s each on 16 vCPUs (AMD EPYC)."]}